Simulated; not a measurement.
{"formula": "AgPuCl6", "space_group": "R-3", "property": "magnetic ground state among collinear orders", "method": {"name": "r²SCAN+rVV10", "program": "dft", "known_error": "On compounds of Ce, Yb and the actinides in our tests, it told rightly whether a magnet has a net moment or is an antiferromagnet in 29 of 41, and gave moments to 30 of 43 that have no magnetic order."}, "notes": ["The moments are spins alone, and a site's is that within a sphere whose radius is about 0.4 of its atom's shortest bond.", "The values with spin–orbit coupling rest on a further run, with no atom moved and the spins started along c. All the others leave it out. A small change in an actinide's spin doesn't show that the coupling matters little.", "A partly filled 5f shell has several states in r²SCAN, and a calculation can end in one that is up to 0.1 eV per atom above the lowest, with another gap and another ranking of the magnetic orders.", "The moments on plutonium are the spins alone, without the orbital moment, which opposes the spin and is usually as large or larger. The real moments on plutonium, and their order, may be quite different, or they may vanish.", "r²SCAN puts the filled 5f levels of plutonium too high and the empty ones too low, so the real gap may be much wider than r²SCAN's, as it was by 1.5 to 2 eV in our tests of three dioxides."], "caution": "Some of these results are doubtful; see the notes after them.", "structure": {"cell": {"a": 6.361, "c": 17.827}, "sites": [["Ag", "3a", 0, 0, 0], ["Pu", "3b", 0, 0, 0.5], ["Cl", "18f", -0.0077, 0.3204, 0.582]], "relaxed_in": "r²SCAN+rVV10", "starting_structure": "a calculated one from the Open Quantum Materials Database"}, "values": {"magnetic_order": "ferromagnetic", "kind_of_order_is_decided_in_this_method": false, "net_moment_μB_per_formula_unit": 3.0, "magnetisation_T": 0.17, "site_moments_μB": {"Ag": -0.11, "Pu": 3.33, "Cl": -0.07}, "with_spin_orbit": {"sizes_of_spin_moments_μB": {"Pu": 3.09}, "net_spin_moment_μB_per_formula_unit": 2.86}, "without_it_on_the_same_k_points": {"sizes_of_spin_moments_μB": {"Pu": 3.33}, "net_spin_moment_μB_per_formula_unit": 3.0}, "list_of_orders": [{"order": "spins opposed in 2/3 of the Pu–Pu pairs at 6.36 Å and 1/3 at 6.99 Å", "energy_meV_per_magnetic_atom": -0.4}, {"order": "spins opposed in 2/3 of the Pu–Pu pairs at 6.36 Å and 2/3 at 6.99 Å", "energy_meV_per_magnetic_atom": 0.0}, {"order": "parallel spins", "energy_meV_per_magnetic_atom": 0}, {"order": "spins opposed in none of the Pu–Pu pairs at 6.36 Å and all at 6.99 Å", "energy_meV_per_magnetic_atom": 0.1}]}, "ground_state": {"method": "r²SCAN+rVV10", "program": "dft", "energy_above_hull_meV_per_atom": 51}, "notes_on_the_results": {"notes": ["By their coarse meshes of k-points, the list's energies can be several meV off.", "The lowest orders that were compared lie within 1 meV per magnetic atom of each other, so in this method the crystal would order only below about 10 K, if at all, unless other pairs of spins couple more strongly.", "The magnetic order is undecided, since the lowest states are too close to rank with confidence. One of them has opposed spins and no net moment, and the values are for another.", "No state is clearly lower than this one, of those found from four collinear starts. The list's distances and energies, per Pu, are from rougher runs with fewer k-points, on the structure relaxed from parallel spins. With the full k-points, and relaxed only where that promised a gain, the best other state lies 0.2 meV per Pu lower. That is so slight that parallel spins are shown by convention. The gap depends on the order: in r²SCAN+rVV10 and on the same k-points, another state, with opposed spins and no net moment, has a gap that is 0.12 eV wider."]}}